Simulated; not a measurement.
{"formula": "SrRuF6", "space_group": "R-3m", "property": "refractive index and optical absorption", "method": {"name": "r²SCAN by independent particles, moved to HSE06's gap, without excitons, local fields, phonons or spin–orbit coupling", "program": "dft", "known_error": "We have no test on magnets, and in our tests on 54 other crystals with direct gaps over 1.2 eV, it missed the refractive index measured below the gap by 3% on average."}, "notes": ["The onsets share the error of HSE06's gap. In our one test on a magnet of a 4d or 5d metal HSE06's gap was about 2 eV wider than the measured one, and in 44 magnetic insulators of 3d metals it missed by 0.7 eV on average.", "The remaining notes are on the crystal's structure and ground state.", "r²SCAN can choose the wrong magnetic order, or give one to a crystal that really has none."], "caution": "Some of these results are doubtful; see the notes after them.", "structure": {"cell": {"a": 7.235, "c": 7.005}, "sites": [["Sr", "3a", 0, 0, 0], ["Ru", "3b", 0, 0, 0.5], ["F", "18h", 0.1209, 0.8791, 0.6683]], "relaxed_in": "r²SCAN", "starting_structure": "a calculated one from the Alexandria database"}, "values": {"refractive_index_at_long_wavelengths": 1.66, "electronic_permittivity": 2.75, "refractive_index_at_589_nm": 1.69, "refractive_index_at_589_nm_by_polarisation": {"across c": 1.67, "along c": 1.72}, "birefringence_at_long_wavelengths": 0.054, "birefringence_at_589_nm": 0.053, "abbe_number": null, "onset_of_direct_absorption_at_1_per_μm_eV": 2.58, "onset_above_band_gap_eV": 0.11, "onset_of_direct_absorption_at_10_per_μm_eV": 5.84, "direct_absorption_at_589_nm_per_μm": 0, "efficiency_of_an_ideal_solar_cell_0.5_μm_thick_by_direct_absorption_percent": 3.1}, "ground_state": {"method": "r²SCAN", "program": "dft", "energy_above_hull_meV_per_atom": 0, "magnetic_order": "antiferromagnetic"}, "notes_on_the_results": {"notes": ["Every transition is moved up by 1.82 eV, which makes the least direct gap 2.54 eV, as in HSE06. The band gap in HSE06 is 2.47 eV, and without phonons nothing is absorbed between the two.", "The transition across r²SCAN's least direct gap is forbidden or nearly so: its Kane energy 2|p|²/m is under 0.01 eV. No transition at that point up to 3.0 eV higher has a mean Kane energy of 1 eV.", "The polarisations' onsets lie close together: their spread, from where one reaches 1 per μm to where all do, is 0.03 eV.", "Up to 10 eV, the mean ε₂, smoothed by 0.1 eV, has peaks of 0.33 at 4.1 eV, 1.8 at 6.2 eV, 2.0 at 6.8 eV and 3.7 at 9.3 eV.", "The mean index rises by 0.0876 from 656 to 486 nm, for an Abbe number of 7.9, which doesn't count, since the crystal absorbs at or near those wavelengths.", "Sunlight (AM1.5G) offers 6.6 mA/cm² above the band gap of 2.47 eV, of which a film 500 nm thick on a mirror, with no reflection at its front, absorbs 1.6 by direct transitions. With only the radiative loss of a perfect absorber with that gap, a film's efficiency would be 3.1%. That is as uncertain as the absorption near the edge.", "The shift exceeds the gap that it corrects, so the strength of the absorption near the edge is uncertain. Where that absorption is strong, the index is uncertain too, even at long wavelengths. In a magnet one shift for all transitions is crude, and those within an ion's own shell, which colour many such crystals, are missing. Its magnetic order, with its orbitals, has less symmetry than the given structure, and so adds to any difference between polarisations. Domains, or warmth, would average that part out.", "The order of its spins splits polarisations that the given structure makes alike, so the spread of the onsets is unsure, and the birefringence may owe something to that order.", "The remaining notes are on the crystal's structure and ground state.", "In its magnetic order, a distortion strains the crystal by up to 2.2% and shifts atoms by up to 0.03 Å, which is averaged out in the structure that is given.", "Without a U, the gap in r²SCAN of a compound with moments on an open d shell can be several times too narrow.", "The ground state leaves out spin–orbit coupling, which is strong on Ru, and can change or remove the moments, and with them the order and any gap."]}, "run_times": {"this_property": ["HSE06 single point with band energies (16 atoms, 45 k-points, bands at 7 k-points, spin-polarised): 52 s on 16 vCPUs (AMD EPYC).", "r²SCAN single point with independent-particle optics (16 atoms, 216 k-points, 135 bands, k·p interpolation between the k-points, spin-polarised): 69 s on 16 vCPUs (AMD EPYC).", "r²SCAN single point with independent-particle optics (16 atoms, 216 k-points, 1 k-point for the optics, 41 empty bands, spin-polarised): 41 s on 16 vCPUs (AMD EPYC).", "Together these used 43 vCPU-minutes."]}}